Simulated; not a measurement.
{"fragment": "H2O", "formula": "H2O", "covered_by": "O*, 12 in the cell, or 11.9 a nm²", "face": "Rh(111)", "about": "Part of a network of reactions for the thermal atomic layer deposition of Rh on itself. The slab was cut from the crystal at rev-vdW-DF2's lattice (a = 3.811 Å), and is 6.6 Å thick, with its lowest 50% of atoms held. In rev-vdW-DF2's tests of this slab with Cl, CO and an adatom, a finer k-mesh than the energies' moved an energy of adsorption by up to 0.01 eV (0.6%), a wider cell (where the site was the same) by 0.04 eV (2.1%), and more held layers by 0.06 eV (3.0%), where the percentages are of those energies' mean size. The clean slab has no moment in rev-vdW-DF2, but r²SCAN+rVV10 has a magnetic state that is 3 meV an atom lower, which isn't used.", "method": "Plane-wave PAW DFT in our DFT code. rev-vdW-DF2 made the structures and vibrations, from starts that learned potentials proposed, and r²SCAN+rVV10, optB88-vdW and RPBE are single points on those structures. optB88-vdW is close kin to rev-vdW-DF2, so their agreement shows little. RPBE has no dispersion, so it binds large fragments too weakly, to the slab and to each other. A star marks what is adsorbed. Energies are electronic, with no zero-point energy unless they say so. PET-MAD ran with D3 dispersion. The slab is Rh64, with its lowest 32 atoms held, in a cell of 1.01 nm² by 22.5 Å, with a dipole correction. Its k-mesh is 2×2 shifted for structures and 3×3 shifted for energies, which are extrapolated from a Gaussian smearing of 0.2 eV. Each energy had a search for lower electronic states. rev-vdW-DF2's also tested for a magnet, and the other methods have spin only where it found one. In a bond or a structure the slab's atoms are marked (s) and the layer's (l), and z is from the slab's highest atom under the layer alone. Atoms count as bonded within 1.22 times the sum of their covalent radii plus 0.1 Å, and hollows of different stacking aren't told apart. Wavenumbers are with the slab held still, so by the reduced mass the stretch of a bond to one of its atoms is too low, by up to about half where that atom is much the lighter. The layer is held still too, so the stretch of a heavy atom's bond to one of its light atoms can be several times too low. The layer's copies are spectators, and whatever the equation names is added to them. Every structure has that same count, which stay whole on the slab but are arranged anew, and its energy is taken against the layer alone, as its own search arranged it, which needn't be the lowest way. What is added can squeeze the spectators into the rest of a small cell, which can cost more than on a wide face at this coverage. Only a metal atom that is added, bare or in a complex, may bond to spectators, and not if one of its ligands is their like. Any other bond to one counts as another species, and so as another step. Whether such a layer would form, or last at a process's temperature, isn't tested here.", "the_layer_alone_in_rev-vdW-DF2": {"copies_by_their_bonds": {"O to 3 Rh": 12}}, "known_errors": ["Against 9 binding energies of H, O and small molecules on Ru, Rh and Ir, derived from measurements, the mean absolute error was 0.33 eV (29% of the mean size) in rev-vdW-DF2, 0.49 (43%) in r²SCAN+rVV10, 0.33 (29%) in optB88-vdW and 0.29 (25%) in RPBE. In rev-vdW-DF2, all of them were too strong. RPBE's error is mostly that of NH₃ and two alkanes, which it binds too weakly or not at all. In rev-vdW-DF2, 7 differences between them of over 0.2 eV (0.61 on average) were 25% off, and 100% had the right sign. So rev-vdW-DF2 missed our pass mark (0.2 eV and 25%, with differences under 50% off and 85% right in sign). Trends between faces are barely tested. No measured case had a halogen, a precursor or a large ligand, or was on Mo or a compound.", "That check is of clean faces. Among spectators only two values were checked, water's binding among O on Ru and CO's barrier to burning among O on Rh (with 0.44 of a layer, against the measured 0.5), and the mean absolute error was 0.18 eV (20% of the mean size) in rev-vdW-DF2, 0.33 (37%) in r²SCAN+rVV10, 0.18 (21%) in optB88-vdW and 0.27 (30%) in RPBE. These are too few for a pass.", "A lower arrangement may exist. A fragment that is no step's reactant has seldom had such a start.", "Of 161 random states and tops on covered faces, a search twice as long from another seed found one lower by over 0.1 eV for 29 (18%), by 1.12 eV at most, and only a higher one for 25. It found one for 1 of the 2 that had none.", "In 14 random cases with no spin in the narrower cells, VASP's r²SCAN+rVV10 gave the saddles' heights over their two ends within 0.008 eV of this program's on average (1.0% of their mean size), and 0.04 eV at worst."], "search": "The learned potential PET-MAD relaxed 56 starts, and then 32 changes to the lowest. Another learned potential relaxed the lowest again. DFT relaxed 5 of the proposed structures.", "reaction": "H2O(g) → H2O*", "its_energy_eV": {"covered": {"rev-vdW-DF2": -0.65, "r²SCAN+rVV10": -0.89, "optB88-vdW": -0.72, "RPBE": -0.21, "range": "0.68 eV, 110% of their mean size (0.24 eV without RPBE)", "signs": "agree"}, "clean": {"rev-vdW-DF2": -0.5, "r²SCAN+rVV10": -0.64, "optB88-vdW": -0.51, "RPBE": -0.08}}, "rise_from_the_clean_face_eV": {"rev-vdW-DF2": -0.15, "r²SCAN+rVV10": -0.24, "optB88-vdW": -0.21, "RPBE": -0.14, "range": "0.10 eV, 54% of their mean size (0.09 eV without RPBE)", "signs": "agree"}, "in_rev-vdW-DF2": {"bonded": "O to 1 Rh", "bonded_on_the_clean_face": "O to 1 Rh", "bonds_to_the_slab_Å": {"O1–Rh(s)": [2.23]}, "own_bonds_Å": {"O1–H2": 0.98, "O1–H3": 0.98}, "bader_charge_e": 0.13, "bader_charges_e": {"O1": -1.07, "H2": 0.6, "H3": 0.6}, "work_function_eV": {"the_layer_alone": 6.73, "with_it": 6.05}, "wavenumbers_cm-1": "113 129 262 277 583 663 1559 3513 3606", "to_the_nearest_spectators_Å": ["H3–O(l) 2.24", "H2–O(l) 2.27", "O1–O(l) 3.16"], "structure_Å": "O1 0.00 0.00 2.07; H2 -0.08 -0.93 2.36; H3 -0.82 0.46 2.34; Rh(s) 0.08 -0.01 -0.16; O(l) -2.41 1.51 1.16; O(l) 0.08 -2.87 1.21; O(l) 2.60 1.53 1.15"}, "run_times": ["a search for a fragment's layers with the learned potential PET-MAD (84 atoms): 712 s on 16 vCPUs (AMD EPYC).", "anneals by molecular dynamics, and relaxations with a learned potential, and not DFT (76 atoms): 110 s on one shared H100.", "relaxations with a learned potential, and not DFT, 2 runs (76 to 79 atoms): 1 s each on one shared H100.", "rev-vdW-DF2 relaxation of a slab in our DFT code, 10 runs (76 to 79 atoms): 27 to 258 s each on 16 vCPUs (AMD EPYC, Intel Xeon).", "rev-vdW-DF2 single point on a slab in our DFT code, with a search for lower electronic states, 3 runs (76 to 79 atoms): 16 to 300 s each on 16 vCPUs (AMD EPYC).", "a search for a fragment's poses with the learned potential PET-MAD (67 atoms): 63 s on 16 vCPUs (AMD EPYC).", "a search for a fragment's poses among spectators with the learned potential PET-MAD (79 atoms): 121 s on 16 vCPUs (AMD EPYC).", "r²SCAN+rVV10 single point on a slab in our DFT code, with a search for lower electronic states, 2 runs (76 to 79 atoms): 114 to 172 s each on 16 vCPUs (AMD EPYC).", "optB88-vdW single point on a slab in our DFT code, with a search for lower electronic states, 2 runs (76 to 79 atoms): 37 to 48 s each on 16 vCPUs (AMD EPYC).", "RPBE single point on a slab in our DFT code, with a search for lower electronic states, 2 runs (76 to 79 atoms): 30 to 32 s each on 16 vCPUs (AMD EPYC).", "rev-vdW-DF2 force constants of an adsorbate by finite differences in our DFT code (79 atoms): 216 s on 16 vCPUs (AMD EPYC)."]}